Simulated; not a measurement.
{"material": "amorphous Ge₄₈Ag₁₃Te₂₆Se₁₃", "family": "infrared chalcogenide glasses", "design": {"base": "Ge", "second": "Se", "second_percent": 13, "third": "Te", "third_percent": 26, "fourth": "Ag", "fourth_percent": 13}, "nominal_atomic_percent": {"Ag": 13.0, "Ge": 48.0, "Se": 13.0, "Te": 26.0}, "method": "The learned potential PET-MAD-S 1.6 cooled 6 melts of about 100 atoms (starting temperature 1000 to 1100 K) at 8 to 9 K/ps, under 1 GPa and with its pressure corrected to DFT's, to 45% of their starting temperature, and then to 300 K in a few ps. r²SCAN+rVV10 then relaxed each glass's atoms and volume at 0 K. The melts were cooled under a load, which was chosen to bring six trial glasses near their measured densities. So fast a quench leaves more disorder than a real glass has, and the composition may really crystallise or unmix. VASP then calculated the cells in r²SCAN+rVV10 at one k-point, without spin. A cell counts as relaxed if no force is over 0.15 eV/Å. A learned potential proposes how the ions follow a strain or a field, and directions in which it slides are pinned. That can leave one cell's modulus a fifth too high. The moduli are Voigt's averages, an upper bound. Neighbours are counted within 0.4 Å of the sum of their covalent radii but not across four-membered rings, and their means are over the atoms. The mean bond length averages each kind of bond's median. The formation energy is from the elements' crystals and molecules, whose runs had their own cutoff and k-meshes, with no correction. The electrons' responses are plain r²SCAN's. The spectrum is of independent electrons on a finer mesh, with the empty bands raised by HSE06's shift. Tauc's line is fitted where α is 100,000 to 400,000 per cm. The index is at 1550 nm, from that spectrum alone. The index leaves out the defects' absorption, below the Tauc gap or under 0.25 eV in r²SCAN. A nearly gapless cell's index can be a fifth from the others'.", "check_against_measurements": {"summary": "Against measurements on chalcogenide films and glasses, this method's mean error, and its root-mean-square error in a change, were: density 3% low and 4% (32 cases, and 1 with no value); Young's modulus 14% low and 20% (32 cases); index 7% high and 11% (18 cases); dielectric constant κ 4% high and 24% (8 cases, and 2 with no value); Tauc gap 22% low and 29% (27 cases). Over amorphous materials of all sorts, they were 1% high and 2% for 50 bond lengths, and 1% high and 13% for 53 coordination numbers. Between like materials the Tauc gap did no better than predicting no change. There were too few cases to judge dielectric constant κ. No formation energy or thermal conductivity was compared.", "properties": {"density": {"bar": "met", "least_change_taken_as_resolved": "10%"}, "Young's modulus": {"bar": "missed, with an error in a change of 20%, against a bar of 13% and 44% for predicting no change", "least_change_taken_as_resolved": "22%"}, "refractive index": {"bar": "missed, with an error in a change of 11%, against a bar of 3.5% and 22% for predicting no change", "least_change_taken_as_resolved": "13%"}, "mean bond length": {"bar": "missed, with an error in a change of 2.7% among films, against a bar of 2% and 22% for predicting no change", "least_change_taken_as_resolved": "4%"}, "mean coordination number": {"bar": "missed, with an error in a change of 13% (15% among films), against a bar of 10% and 69% for predicting no change", "least_change_taken_as_resolved": "17%"}}, "failed": {"Tauc gap, between like materials": "an error in a change of 29%, against a bar of 9% and 24% for predicting no change"}}, "caution": "Some of these results are doubtful; see the notes after them.", "density_g_per_cm3": {"mean": 5.808, "standard_error": 0.017, "cells": 6}, "youngs_modulus_gpa": {"mean": 41.478, "standard_error": 0.926, "cells": 6}, "refractive_index": {"mean": 4.593, "standard_error": 0.018, "cells": 4}, "mean_coordination": {"mean": 3.74, "standard_error": 0.041, "cells": 6}, "mean_bond_length_angstrom": {"mean": 2.646, "standard_error": 0.005, "cells": 6}, "formation_energy_ev_per_atom": {"mean": 0.037, "standard_error": 0.005, "cells": 6}, "reuss_lower_bound_on_youngs_modulus_gpa": 40.198, "neighbours": {"Ag": {"Ag": {"number": 1.205, "median_distance_angstrom": 2.893}, "Ge": {"number": 1.321, "median_distance_angstrom": 2.627}, "Se": {"number": 0.487, "median_distance_angstrom": 2.705}, "Te": {"number": 2.179, "median_distance_angstrom": 2.82}}, "Ge": {"Ag": {"number": 0.358, "median_distance_angstrom": 2.627}, "Ge": {"number": 1.799, "median_distance_angstrom": 2.534}, "Se": {"number": 0.628, "median_distance_angstrom": 2.491}, "Te": {"number": 1.122, "median_distance_angstrom": 2.693}}, "Se": {"Ag": {"number": 0.487, "median_distance_angstrom": 2.705}, "Ge": {"number": 2.321, "median_distance_angstrom": 2.491}}, "Te": {"Ag": {"number": 1.09, "median_distance_angstrom": 2.82}, "Ge": {"number": 2.071, "median_distance_angstrom": 2.693}}}, "notes_on_the_results": {"remarks": ["Cell 1 gave no response to a field. Its gap in r²SCAN is under 0.25 eV, which is too narrow for a finite field.", "Cell 2 gave no response to a field. Its gap in r²SCAN is under 0.25 eV, which is too narrow for a finite field.", "Cell 4 gave no response to a field. Its gap in r²SCAN is under 0.25 eV, which is too narrow for a finite field.", "Cell 3's response to a field is kept, but is doubtful. Its gap in r²SCAN is under 0.25 eV on the spectrum's finer mesh, and defect levels often inflate such a cell's ε∞, which here is 23.2.", "HSE06's highest filled and lowest empty levels at Γ, which may be a defect's, lie 0.47, 0.52, 0.57, 0.37 eV apart in the cells. It puts the six levels on each side of the gap 0.27 eV further apart, on average, than r²SCAN does.", "No Tauc gap is given, since the fitted line ends below the cells' lowest transitions.", "The cells' own indices are 4.616, 4.589, 4.551, 4.630, and those cells' mean density is 5.804 g/cm³.", "These cells' mean spectrum absorbs at the index's wavelength (α is about 100,000 cm⁻¹), so that figure is the real part."]}, "run_times": ["melt and quench on the learned potential PET-MAD-S 1.6 (with VASP's single points, to correct its pressure), 6 runs (96 to 104 atoms): 5,100 to 8,414 s each on 4 vCPUs (AMD EPYC).", "r²SCAN+rVV10 relaxation in VASP, 6 runs (96 to 104 atoms): 728 to 2,753 s each on 16 vCPUs (AMD EPYC, Intel Xeon).", "r²SCAN response to a field in VASP, with no result, 3 runs: 94 to 131 s each on 16 vCPUs (AMD EPYC).", "r²SCAN+rVV10 elastic constants in VASP, 6 runs (96 to 104 atoms): 672 to 1,789 s each on 16 vCPUs (AMD EPYC).", "HSE06 levels in VASP, 4 runs (96 to 104 atoms): 207 to 352 s each on 16 vCPUs (AMD EPYC).", "r²SCAN optical spectrum in VASP, 4 runs (96 to 104 atoms): 402 to 673 s each on 16 vCPUs (AMD EPYC).", "r²SCAN response to a field in VASP (96 atoms): 4,185 s on 16 vCPUs (Intel Xeon).", "r²SCAN+rVV10 force constants in VASP (96 atoms): 852 s on 16 vCPUs (AMD EPYC)."]}